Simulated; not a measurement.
{"formula": "CuAuF5", "space_group": "P-1", "property": "electric field gradients and quadrupole couplings", "method": {"name": "r²SCAN", "program": "dft", "known_error": "These runs use the DFT code's usual PAW data, as the ground state did."}, "notes": ["The gradients are for atoms at rest. Vzz is the tensor's principal value of largest size. A coupling is the size of eQVzz/h, for the isotope's tabulated quadrupole moment Q (Stone, IAEA, INDC(NDS)-0833, 2021). A site's number counts its element's sites in the structure's order.", "Spin–orbit coupling is left out, which can move the gradients at and beside Au. In our tests it moved some heavy elements' by next to nothing, and Bi's in Bi₂Se₃ by over half.", "The gradients are those of the magnetic state, whose order, uneven filling of the orbitals or slight distortion can give a site a gradient or an asymmetry that the structure's symmetry forbids. Where it makes a site's atoms differ, the largest is given. An NQR line leaves out the hyperfine field of that order, which would split it.", "The remaining notes are on the crystal's structure and ground state.", "r²SCAN can choose the wrong magnetic order, or give one to a crystal that really has none."], "caution": "The crystal's structure or ground state is in some doubt; see the notes after the results.", "values": {"sites": {"Cu": {"Vzz_1e21_V_per_m2": 22.8, "asymmetry": 0.29, "isotope": "63Cu", "quadrupole_coupling_size_MHz": 122, "highest_NQR_line_MHz": 61.6}, "Au": {"Vzz_1e21_V_per_m2": -20.1, "asymmetry": 0.03, "Vzz_axis": "at 88° to its shortest bond (to F)", "isotope": "197Au", "quadrupole_coupling_size_MHz": 265, "highest_NQR_line_MHz": 133}, "F1": {"Vzz_1e21_V_per_m2": 19.2, "asymmetry": 0.07}, "F2": {"Vzz_1e21_V_per_m2": 23.4, "asymmetry": 0.22}, "F3": {"Vzz_1e21_V_per_m2": 22.3, "asymmetry": 0.22}}}, "structure": {"cell": {"a": 3.718, "b": 4.99, "c": 5.493, "alpha": 89.89, "beta": 83.06, "gamma": 71.29}, "sites": [["Cu", "1a", 0, 0, 0], ["Au", "1g", 0, 0.5, 0.5], ["F", "1d", 0.5, 0, 0], ["F", "2i", 0.1414, 0.6355, 0.1828], ["F", "2i", 0.1772, 0.7735, 0.6595]], "relaxed_in": "r²SCAN", "starting_structure": "a measured one from the Crystallography Open Database"}, "ground_state": {"method": "r²SCAN", "program": "dft", "energy_above_hull_meV_per_atom": 0, "magnetic_order": "antiferromagnetic"}, "notes_on_the_results": {"notes": ["By Löwdin's projections in the DFT code, Au's d orbitals hold 8.84 electrons, and dxy + dx²−y² − (dxz + dyz)/2 − dz² is −0.88, with z along the axis of Vzz. These counts move charge from anions to cations, so they compare only between sites with like neighbours, and to about 0.03 electron. A positive imbalance makes Vzz more positive, but uneven p orbitals, which aren't counted, often outweigh it.", "The gradient at Au is less sure than the known error says. Those of linear gold(I) were 11 to 38% too small, and those of square-planar gold(III) up to 1.9 mm/s off, most of all where the measured one is near zero.", "The remaining notes are on the crystal's structure and ground state.", "Without a U, the gap in r²SCAN of a compound with moments on an open d shell can be several times too narrow."]}, "run_times": {"this_property": ["r²SCAN single point with electric field gradients (14 atoms, 240 k-points, spin-polarised): 17 s on 16 vCPUs (Intel Xeon).", "r²SCAN single point (14 atoms, 240 k-points, spin-polarised): 50 s on 16 vCPUs (Intel Xeon).", "Together these used 18 vCPU-minutes."]}}